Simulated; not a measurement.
{"formula": "CaCo9Si4", "space_group": "I4/mcm", "property": "relaxed structure and formation energy", "method": {"name": "r²SCAN", "program": "dft", "known_error": "On magnetic metals in our tests, it missed measured formation enthalpies by 0.08 eV per atom and volumes by 2% on average. Its competing phases and elements may have used any of our builds. Put on one zero, their energies agreed within 0.13 meV per atom in nine of ten, but about one magnetic run in fifty ended in another state."}, "notes": ["A learned potential took the relaxation's first steps, and DFT finished it. No distortion of lower symmetry was looked for, except any that an order of spins or orbitals brings, so the crystal may be unstable against one.", "The hull is built from a list of measured and predicted phases of these elements, in the same method. Most of those were relaxed by a learned potential and then loosely by DFT, which in a few left the potential's cell as it was.", "In our tests the cohesive energies of 22 transition metals missed by 0.4 eV per atom on average, and a compound carries its elements' errors in proportion.", "The states at the Fermi level are averaged over about 0.1 eV.", "A label such as Co1 counts that element's sites, in the structure's order.", "The formation energy is relative to fcc Ca, ferromagnetic fcc Co (lower in r²SCAN than its usual form) and diamond Si.", "Our list of phases has no other structure of this formula, so none was compared.", "r²SCAN puts the magnetic metals Cr, Fe and Co too low in energy beside many of their compounds, so one that has been made can seem unstable, most of all where that element is among its competing phases. In our tests, the formation energies of CoSb, Co₂P, Zr₂Co, HfCo₂, FeGe, FeSi and Cr₃Si lay about 0.1 to 0.2 eV per atom above measured ones, but those of Pt's alloys with Cr or Fe (CrPt₃, FePt, FePt₃ and Fe₃Pt) lay about as far below.", "r²SCAN can give a metal moments that are too large, or that the real one lacks, and can choose the wrong order."], "values": {"formation_energy_eV_per_atom": -0.322, "energy_above_hull_meV_per_atom": 10, "cohesive_energy_eV_per_atom": 4.84, "band_gap_eV": 0.0, "states_at_fermi_level_per_eV_per_atom": 0.37, "unenhanced_sommerfeld_coefficient_mJ_per_K2_per_mol_of_atoms": 0.88, "density_g_per_cm3": 6.71, "volume_Å3_per_atom": 12.07, "magnetic_order": "ferromagnetic", "kind_of_order_is_decided_in_this_method": true, "net_moment_μB_per_formula_unit": 9.19, "dimensions_of_bonding": 3, "is_polar": false, "nearest_neighbours_Å": {"Co–Co": 2.25, "Co–Si": 2.29, "Ca–Co": 3.11}, "neighbours": {"Ca": "16 Co (8 at 3.11 and 8 at 3.30 Å) and 8 Si at 3.19 Å", "Co1": "4 Si at 2.31 Å and 8 Co (4 at 2.38 and 4 at 2.51 Å) [icosahedron]", "Co2": "6 Co at 2.25 to 2.54 Å, 4 Si (2 at 2.50 and 2 at 2.54 Å) and 2 Ca at 3.30 Å [1 more Co at 3.18 Å]", "Co3": "4 Si (2 at 2.29 and 2 at 2.37 Å), 7 Co at 2.51 to 3.06 Å and 2 Ca at 3.11 Å", "Si": "9 Co at 2.29 to 2.54 Å, 1 Si at 2.90 Å and 2 Ca at 3.19 Å"}, "lowest_mixture_of_other_formulas": [{"formula": "Co3Si", "space_group": "Fm-3m", "share_of_atoms": 0.571, "formation_energy_eV_per_atom": -0.24, "structure_is_by_analogy": true}, {"formula": "CaCo2Si2", "space_group": "I4/mmm", "share_of_atoms": 0.357, "formation_energy_eV_per_atom": -0.547, "structure_is_from": "the Materials Project"}, {"formula": "Co", "share_of_atoms": 0.071}], "energy_above_that_mixture_meV_per_atom": 10}, "structure": {"cell": {"a": 7.643, "c": 11.574}, "sites": [["Ca", "4a", 0, 0, 0.25], ["Co", "4d", 0, 0.5, 0], ["Co", "16k", 0.0688, 0.1962, 0], ["Co", "16l", 0.1296, 0.6296, 0.3199], ["Si", "16l", 0.1667, 0.6667, 0.1251]], "relaxed_in": "r²SCAN", "before_relaxation": {"source": "a calculated one from the Alexandria database", "space_group": "I4/mcm", "cell": {"a": 7.71, "c": 11.472}, "sites": [["Ca", "4a", 0, 0, 0.25], ["Co", "4d", 0, 0.5, 0], ["Co", "16k", 0.07, 0.1979, 0], ["Co", "16l", 0.13, 0.63, 0.3206], ["Si", "16l", 0.1681, 0.6681, 0.1229]]}}, "run_times": {"relaxation_and_ground_state": ["The learned potential PET-OMat, first guess at the structure, which DFT may not use (28 atoms): 11 s on 4 vCPUs (Intel Xeon).", "r²SCAN single point, 2 runs (28 atoms): 25 s (5×5×5 k-mesh, light settings) and 28 s (3×3×3 k-mesh, spin-polarised) on 4 vCPUs (Intel Xeon).", "r²SCAN single point, 24 runs (spin-polarised): from 9 s (28 atoms, 5×5×5 k-mesh, light settings) to 6.6 min (112 atoms, 100 k-points) on 16 vCPUs, summing to 24 min.", "r²SCAN relaxation, 4 runs (spin-polarised): from 27 s (28 atoms, 5×5×5 k-mesh, 5 steps) to 3.8 min (112 atoms, 32 k-points, 5 steps) on 16 vCPUs, summing to 5.9 min.", "r²SCAN single point (28 atoms, 5×5×5 k-mesh, spin-polarised, light settings): 7.8 min on 16 vCPUs (Intel Xeon).", "r²SCAN relaxation, 2 runs (28 atoms, 5×5×5 k-mesh, spin-polarised): 14 min (7 steps) and 15 min (8 steps) on 16 vCPUs (Intel Xeon).", "r²SCAN single point with band energies (28 atoms, 400 k-points, bands at 70 k-points, spin-polarised): 2.2 min on 16 vCPUs (Intel Xeon).", "Together these used 18 vCPU-hours."]}}